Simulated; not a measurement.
{"formula": "PtP2S6", "space_group": "C2", "property": "point defect", "of": {"defect": "Br on S's site", "site": ["S", "4c", 0.2398, -0.0002, 0.7568]}, "method": {"name": "HSE06 supercell at one k-point, with the atoms held where r²SCAN+rVV10 left them after a search in PBEsol, and corrected for its size", "program": "VASP 6.6.1, with our DFT code for the band gap and the permittivities, and pydefect 0.10.1 for the correction"}, "notes": ["Charges from +3 to −1 were calculated, in a supercell of 54 atoms whose images lie 10.0 Å apart. There, at one mean-value k-point, away from Γ, VASP relaxed 18 defect structures with PBEsol, and then, with r²SCAN+rVV10, the best at each charge that the defect held. A relaxation stops, often at its first step in the second functional, once it is predicted to gain under 4 meV more in the first or 8 meV in the second, and that gain is counted. One that runs out of steps may have up to 50 meV left. The size correction (after Kumagai and Oba) uses a static permittivity of 5.3 to 11.5 by axis. Of three sites it is on the one that is lowest at a charge of +1, by 0.04 and 0.06 eV in PBEsol. Its other charges were started only there, and on another site its levels may differ.", "Only the nearest neighbours are listed, so longer bonds may be left out.", "The remaining notes are on the crystal's structure and ground state.", "The gap in r²SCAN+rVV10 is typically 20 to 30% too narrow, by our tests."], "values": {"host_band_gap_eV": 1.91, "stable_charges": [1, 0, -1], "transition_levels": [{"charges": "+1/0", "above_valence_band_eV": 0.86, "below_conduction_band_eV": 1.05}, {"charges": "0/-1", "above_valence_band_eV": 1.79, "below_conduction_band_eV": 0.12}]}, "structure": {"cell": {"a": 5.784, "b": 10.016, "c": 6.705, "beta": 106.22}, "sites": [["Pt", "2a", 0, 0, 0], ["P", "4c", 0.0548, 0.6667, 0.1679], ["S", "4c", 0.2378, 0.8411, 0.2447], ["S", "4c", 0.2372, 0.1596, 0.2427], ["S", "4c", 0.2398, -0.0002, 0.7568]], "relaxed_in": "r²SCAN+rVV10", "starting_structure": "a calculated one from the Alexandria database"}, "ground_state": {"method": "r²SCAN+rVV10", "program": "our DFT code", "energy_above_hull_meV_per_atom": 8, "magnetic_order": "none"}, "notes_on_the_results": {"notes": ["VASP then ran HSE06 on three of the defect's structures and on the perfect cell, with the atoms held. Those are the states that were stable in r²SCAN or might become so, and the hybrid hasn't tested any other charge. The valence-band top is the perfect cell's highest level, moved by r²SCAN's step from its k-point to the true top, and the gap of 1.9 eV is HSE06's by our DFT code. These values leave out spin–orbit coupling, which narrows the ground state's gap by 0.06 eV.", "As the Fermi level rises through the gap, the defect's charge goes from +1 to 0, then −1. (+1/0) lies 0.86 eV above the valence-band top and 1.05 eV below the conduction-band bottom. (0/−1) lies 1.79 eV above the valence-band top and 0.12 eV below the conduction-band bottom.", "Counting from the valence-band top, the study from r²SCAN+rVV10's energies, in the same gap, has (+1/0) at 0.96 eV; (0/−1) at 1.77 eV.", "At a charge of +1, it has 1 P at 2.28 Å and 1 Pt at 2.65 Å, where S had 1 P at 2.03 Å and 1 Pt at 2.42 Å. At a charge of 0, with one unpaired electron and 77% of the atoms' spin on one Pt and one S, it has 1 P at 2.18 Å, where S had 1 P at 2.03 Å and 1 Pt at 2.42 Å (of which 1 Pt is now 3.09 Å away), and lies 0.5 Å off the site. At a charge of −1, it has 1 P at 2.17 Å, where S had 1 P at 2.03 Å and 1 Pt at 2.42 Å (of which 1 Pt is now 3.28 Å away), and lies 0.4 Å off the site."], "on_the_method": {"known_error": "Twenty donors' levels were 0.13 eV from measured ones on average, but the eight deeper than 0.1 eV were 0.3 off and the worst 1.2."}}, "run_times": {"this_property": ["Our DFT code, r²SCAN single point, 2 runs (9 atoms): 7 s (48 k-points) and 19 s (192 k-points) on 4 vCPUs (AMD EPYC).", "Our DFT code, r²SCAN single point with band energies, 3 runs (9 atoms, 48 k-points): from 9 s (bands at 10 k-points) to 23 s (bands at 120 k-points) on 4 vCPUs (AMD EPYC), summing to 44 s.", "Our DFT code, HSE06 single point with band energies (9 atoms, 100 k-points, bands at 8 k-points): 1.9 min on 16 vCPUs (Intel Xeon).", "Our DFT code, r²SCAN single point with band energies (9 atoms, 100 k-points, bands at 4 k-points): 11 s on 4 vCPUs (Intel Xeon).", "Our DFT code, r²SCAN DFPT Γ-point phonons, permittivity and Born charges with their ground state (9 atoms, 108 k-points, further k-points of its own for the field's response): 54 s on 16 vCPUs (Intel Xeon).", "pydefect, finite-size charge corrections, 19 runs: 2 to 4 s each on 4 vCPUs, summing to 54 s.", "Its runs, timed or not, include those on the perfect crystal, and the semilocal search for the defect's structures."]}}